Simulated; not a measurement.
{"formula": "TiIr4Zn2Ga", "space_group": "P4/mmm", "property": "Mössbauer parameters", "of": {"nucleus": "193Ir"}, "method": {"name": "r²SCAN", "program": "dft", "known_error": "In our tests its isomer shifts missed 7 measured ones by 0.12 mm/s on average, of a range of 2.5, but none was in an alloy."}, "notes": ["The parameters are for atoms at rest. They are calculated with harder PAW data than usual. Velocities are for the γ ray of 73 keV.", "The isomer shift is against Ir metal, from the density at the nucleus by a straight line that is fitted to the measured shifts of 7 sites. So few sites make the known error itself unsure, and five of them are complex ions, which we calculated in salts of our own choice. We have compared this nucleus's splitting with measurement in only one oxide, where they agreed.", "Spin–orbit coupling is left out, which can move the gradients at and beside Ir. In our tests it moved some heavy elements' by next to nothing, and Bi's in Bi₂Se₃ by over half."], "caution": "Some of these results are doubtful; see the notes after them.", "values": {"sites": {"Ir": {"isomer_shift_mm_per_s": -0.58, "quadrupole_splitting_mm_per_s": null}}}, "structure": {"cell": {"a": 4.264, "c": 6.082}, "sites": [["Ti", "1a", 0, 0, 0], ["Ir", "4i", 0, 0.5, 0.2538], ["Zn", "1b", 0, 0, 0.5], ["Zn", "1c", 0.5, 0.5, 0], ["Ga", "1d", 0.5, 0.5, 0.5]], "relaxed_in": "r²SCAN", "starting_structure": "a calculated one from the Open Quantum Materials Database"}, "ground_state": {"method": "r²SCAN", "program": "dft", "energy_above_hull_meV_per_atom": 0, "magnetic_order": "none"}, "notes_on_the_results": {"notes": ["At Ir the quadrupole splitting comes out as 0.38 mm/s in size. That isn't given as a value, since a coarser mesh of k-points changes it by 0.11 mm/s."]}, "run_times": {"this_property": ["r²SCAN single point with electric field gradients (8 atoms, 3,528 k-points, 800 eV cutoff): 36 s on 16 vCPUs (AMD EPYC).", "r²SCAN single point with electric field gradients (8 atoms, 1,694 k-points, 800 eV cutoff): 88 s on 4 vCPUs (AMD EPYC).", "Together these used 15 vCPU-minutes."]}}